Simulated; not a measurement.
{"formula": "In4Sn3", "space_group": "R-3m", "property": "orbital make-up of the electronic states", "method": {"name": "r²SCAN, with Löwdin's projections of the states", "program": "our DFT code", "known_error": "In our tests on 61 crystals, our DFT code and VASP agreed within 0.05 eV on a centre and 1 point on a share nine times in ten, but another choice of orbitals often changes a share by 10 to 60% of itself, and typically moves a centre by 0.1 eV, or by 0.3 for an early metal's d and 0.7 for a metal's p."}, "notes": ["Our DFT code projects the states on free atoms' orbitals, made orthogonal by Löwdin's method, and our own script averages over energy, so counts and shares are approximate.", "A shell's centre is the mean energy of the middle 80% of its filled states, over all its element's atoms, and its marks are the means around their 10% and 90% points. Its count includes its share of the bonds, so a formally empty shell has one too.", "Energies are from the Fermi level, and states are counted down to −17 eV. A shell may have gaps between its marks, so its centre is a mean and needn't be a level. Weight in a distant band can pull a mark far out, and the centre too.", "Densities of states are of both spins, and are converged to about 5%, except beside narrow peaks and in dips. Those at the Fermi level are averaged over about 0.1 eV, so beside a steep edge they take in its tail.", "The rest of the states lies in shells that aren't named, such as most elements' outer s, or in no orbital, as between the atoms.", "These states are calculated without spin–orbit coupling, which would split In 5p and Sn 5p.", "The remaining notes are on the crystal's structure and ground state.", "r²SCAN puts grey tin, the reference for Sn, about 0.1 eV per atom too far below white tin, the metal (against the real difference in Mehl et al., arXiv:2010.07168). So a metal's formation energy can be about 0.1 eV too high for each Sn atom, as our fit to measured intermetallics also finds, with a wide scatter. That changes its energy above the hull only where elemental Sn is a competing phase."], "values": {"filled_shells": {"In 5s": {"electrons_per_atom": 1.3, "centre_eV": -4.93, "lower_mark_eV": -8.3, "upper_mark_eV": -1.4}, "In 5p": {"electrons_per_atom": 1.7, "centre_eV": -3.29, "lower_mark_eV": -8.3, "upper_mark_eV": -0.5}, "Sn 5s": {"electrons_per_atom": 1.4, "centre_eV": -7.04, "lower_mark_eV": -9.7, "upper_mark_eV": -2.8}, "Sn 5p": {"electrons_per_atom": 2.5, "centre_eV": -2.76, "lower_mark_eV": -7.1, "upper_mark_eV": -0.5}}, "states_at_the_fermi_level_per_eV_per_atom": 0.51, "mean_states_per_eV_per_atom_in_ranges_from_the_fermi_level": {"−1.5 to 0 eV": 0.51, "−0.3 to 0 eV": 0.52, "0 to 0.3 eV": 0.52, "0 to 1.5 eV": 0.48}, "shares_at_the_fermi_level_percent": {"In 5p": 42, "Sn 5p": 41, "In 5s": 11, "Sn 5s": 5, "the rest": 2}, "states_at_the_fermi_level_per_eV_per_atom_of_its_element": {"In 5s": 0.094, "In 5p": 0.37, "Sn 5s": 0.055, "Sn 5p": 0.49}}, "structure": {"cell": {"a": 4.4, "c": 35.851}, "sites": [["In", "6c", 0, 0, 0.2888], ["In", "6c", 0, 0, 0.4283], ["Sn", "3a", 0, 0, 0], ["Sn", "6c", 0, 0, 0.1452]], "relaxed_in": "r²SCAN", "starting_structure": "a calculated one from the Alexandria database"}, "ground_state": {"method": "r²SCAN", "program": "our DFT code", "energy_above_hull_meV_per_atom": 85, "magnetic_order": "none"}, "notes_on_the_results": {"notes": ["Within 1.5 eV of the Fermi level the density of states, per eV and atom and averaged over about 0.1 eV, is highest (0.56) at −1.30 eV. Within 1.5 eV of the Fermi level it is lowest (0.38) at +0.50 eV."]}, "run_times": {"this_property": ["Our DFT code, r²SCAN single point with density of states (7 atoms, 9×9×9 k-mesh, 17×17×17 k-mesh for the density of states): 59 s on 16 vCPUs (Intel Xeon)."]}}